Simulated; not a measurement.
{"formula": "FeAs2", "space_group": "Pnnm", "property": "point defect", "of": {"defect": "As vacancy"}, "method": {"name": "r²SCAN supercell at one k-point, searched from several starting structures in PBEsol, corrected for its size, and set against HSE06's band edges", "program": "VASP 6.6.1, with our DFT code for the band edges and the permittivity, and pydefect 0.10.1 for the correction"}, "notes": ["Charges from +3 to −1 were calculated, in a supercell of 48 atoms whose images lie 9.8 Å apart. There, at one mean-value k-point, away from Γ, VASP relaxed 18 defect structures with PBEsol, and then, with r²SCAN, the best at each charge that the defect held. A relaxation stops, often at its first step in the second functional, once it is predicted to gain under 4 meV more in the first or 8 meV in the second, and that gain is counted. One that runs out of steps may have up to 50 meV left. The size correction (after Kumagai and Oba) uses a static permittivity of 31 to 42 by axis."], "caution": "Some of these results are doubtful; see the notes after them.", "values": {"host_band_gap_eV": 1.31, "stable_charges": [2, 1, -1], "further_charges_may_be_stable": true, "transition_levels": [{"charges": "+2/+1", "above_valence_band_eV": 0.51, "below_conduction_band_eV": 0.8}, {"charges": "+1/-1", "above_valence_band_eV": 0.91, "below_conduction_band_eV": 0.4}], "formation_energy_with_fermi_level_at_valence_band_top_eV": {"+2": 1.41, "+1": 1.92, "0": 2.89, "-1": 3.72}, "formation_energy_with_fermi_level_in_mid_gap_eV": 2.57, "growth_for_these_energies": {"favours_the_defect": "most", "chemical_potentials_from_elements_at_0_K_eV": {"As": -0.19}, "in_equilibrium_with": ["solid FeAs from the Materials Project"]}, "opposite_growth": {"chemical_potentials_from_elements_at_0_K_eV": {"As": 0.0}, "in_equilibrium_with": ["elemental As"], "adds_to_formation_energy_eV": 0.19}, "unpaired_electrons": {"+2": null, "+1": 2, "-1": 0}, "capture_of_a_carrier": {"charge_before": 2, "captures": "electron", "zero_phonon_line_eV": 0.8, "relaxation_energy_eV": 0.11, "mean_phonon_energy_meV": 35, "huang_rhys_factor": 3.2, "classical_barrier_to_nonradiative_capture_eV": 1.04, "emission_peak_if_radiative_eV": 0.69, "emission_width_at_300_K_eV": 0.19}}, "structure": {"cell": {"a": 5.25, "b": 5.966, "c": 2.873}, "sites": [["Fe", "2a", 0, 0, 0], ["As", "4g", 0.1787, 0.363, 0]], "relaxed_in": "r²SCAN", "starting_structure": "a measured one from the Crystallography Open Database"}, "ground_state": {"method": "r²SCAN", "program": "our DFT code", "energy_above_hull_meV_per_atom": 0, "magnetic_order": "none"}, "notes_on_the_results": {"notes": ["Aligned by the mean electrostatic potential, HSE06's valence-band top lies 0.37 eV below r²SCAN's, and its conduction-band bottom 0.46 eV above r²SCAN's, whose gap is 0.48 eV with the supercell's settings. Unless it is said below, a deep level stays put while those edges move, so its depth changes by that edge's shift.", "The level (+1/−1) takes more than one electron at once, but there the charge 0 lies 0.07 eV higher, so near that a negative U isn't shown.", "At a charge of +1, with two unpaired electrons and 47% of the atoms' spin on five Fe, its 3 nearest Fe (at first 2.36 Å away) move by under 0.05 Å on average, and its 3 nearest As (at first 2.49 to 2.87 Å away) move by up to 0.3 Å outwards and 0.1 Å inwards. At a charge of +2, with one unpaired electron and 50% of the atoms' spin on five Fe, its 3 nearest Fe (at first 2.36 Å away) move by under 0.05 Å on average, and its 3 nearest As (at first 2.49 to 2.87 Å away) move by up to 0.3 Å outwards and 0.1 Å inwards. At a charge of −1, its 3 nearest Fe (at first 2.36 Å away) move about 0.1 Å outwards, and its 3 nearest As (at first 2.49 to 2.87 Å away) move by up to 0.3 Å outwards and 0.2 Å inwards.", "At a charge of +2 the defect can capture an electron from the conduction-band bottom, which frees 0.80 eV. The atoms then move, by 1.5 amu^½ Å in mass-weighted distance, and give 0.11 eV to phonons, so the emission peaks at 0.69 eV. Of that relaxation, 0.03 eV is the correction for the cell's size, mostly for the ions' polarisation beyond it. The motion and its forces are only those within the cell. By the forces that set off that motion, the phonons' mean energy is 35 meV, and so the Huang–Rhys factor is 3.2. That makes the band 0.15 eV wide at half its height in the cold, and 0.19 eV at 300 K. The two states' parabolas cross 1.0 eV up, which is the classical barrier to capture without light. Any error in HSE06's gap passes into these energies. Stiff modes rule the phonons' mean energy, so the Huang–Rhys factor is a lower bound. In our tests in GaN, this method's emission peaks were 0.15 to 0.9 eV too low.", "The spin isn't settled, since with three unpaired electrons the charge of +2 lies only about 0.01 eV higher than with one.", "These numbers aren't settled, and are only for information. With the Fermi level at the valence-band top, the formation energy came out at 2.32 eV at a charge of +3.", "Each charge's spin was chosen at a k-point that splits degenerate levels, and in PBEsol unless another came close there, so a higher one may be the true one. HSE06 may make the gap of a non-magnetic compound of Fe far too wide, as it does pyrite's by over 1 eV, so levels may lie nearer one edge or both than is given. The edges' error also passes into the formation energies of charged states, and of those with a shallow or localised carrier.", "The remaining notes are on the crystal's structure and ground state.", "At its size, the gap in r²SCAN is typically 20 to 40% too narrow, by our tests, and can be under half the real one."], "on_the_method": {"known_error": "This sort of defect wasn't checked systematically, but donors' levels deeper than 0.1 eV were 0.4 eV from measured ones on average, and anion vacancies' 0.6 eV; formation energies were 0.5 eV off for Schottky and Frenkel pairs, nearly all in halides, and a like calculation of neutral oxygen vacancies was 0.8 eV off."}}, "run_times": {"this_property": ["Our DFT code, r²SCAN single point (6 atoms, 108 k-points): 5 s on 4 vCPUs (AMD EPYC).", "Our DFT code, HSE06 single point with band energies (6 atoms, 250 k-points, bands at 5 k-points): 1.9 min on 16 vCPUs (AMD EPYC).", "Our DFT code, r²SCAN single point with band energies (6 atoms, 250 k-points, bands at 4 k-points): 8 s on 4 vCPUs (AMD EPYC).", "Our DFT code, r²SCAN DFPT Γ-point phonons, permittivity and Born charges with their ground state (6 atoms, 440 k-points, further k-points of its own for the field's response): 33 s on 16 vCPUs (AMD EPYC).", "pydefect, finite-size charge corrections, 22 runs: 2 to 4 s each on 4 vCPUs, summing to 58 s.", "Its runs, timed or not, include those on the perfect crystal, and any on an element, but not those behind its hull of competing phases."]}}